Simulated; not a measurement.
{"formula": "RuAl", "space_group": "Pm-3m", "property": "dilute substitutional solute", "of": {"solute": "Ba"}, "method": {"name": "r²SCAN supercell, relaxed in a fixed cell and corrected for its strain", "program": "dft", "known_error": "In pure non-magnetic metals, plain r²SCAN missed 22 measured heats of solution by 0.13 eV on average and up to 0.5, 32 changes of volume by 0.6 Å³ and up to 3.8, with transition metals' the worst, and 18 bindings with a vacancy by 0.07 eV and up to 0.2, and all three heats at saturation were 0.3 to 0.7 eV too high; no compound was checked."}, "notes": ["One atom of Ba took the place of one of Al or Ru in a supercell of 64 atoms that repeats every 10.3 Å, and the atoms were relaxed in the fixed cell. Each of two unlike sites was calculated.", "No site between the atoms was calculated. Each relaxation kept its starting symmetry, so a lower form with less would have been missed. Zero-point motion and the entropy of vibrations are left out.", "In a compound the vacancy that binds most strongly may be a rare one, and the commonest may bind much less, or be repelled."], "caution": "Some of these results are doubtful; see the notes after them.", "structure": {"cell": {"a": 2.982}, "sites": [["Ru", "1a", 0, 0, 0], ["Al", "1b", 0.5, 0.5, 0.5]], "relaxed_in": "r²SCAN", "starting_structure": "a measured one from the Crystallography Open Database"}, "values": {"replaces": "Al", "heat_of_solution_from_its_element_eV": 4.69, "chemical_potential_of_the_replaced_atom_for_that_heat_from_its_element_eV": -1.42, "heat_of_solution_at_saturation_eV": 4.69, "change_of_volume_Å3_per_solute_atom": 12.8, "strongest_binding_with_a_neighbouring_vacancy_eV": 1.21, "that_vacancy_is_of": "Ru"}, "ground_state": {"method": "r²SCAN", "program": "dft", "energy_above_hull_meV_per_atom": 0, "magnetic_order": "none"}, "notes_on_the_results": {"notes": ["Its heat of solution on Al is 4.69 eV, counted from bcc Ba (space group Im-3m). That is for the growth of the host that favours the solute most, with a chemical potential, counted from the element at 0 K, of −1.42 eV for Al, in equilibrium with elemental Ru. It would be 5.60 eV on Ru, in the growth that favours each. None of the compounds of Ba that were calculated would form first in that growth, so the heat at saturation is the same. The higher that is, the less dissolves.", "Relaxing moves the nearest atoms: 8 Ru by 0.04 Å outwards on average; 6 Al by 0.11 Å outwards on average. By the cell's stress and the host's bulk modulus, each atom of Ba would swell the crystal by 12.8 Å³, or 97% of a mean atom's volume. For the fixed cell's strain, 0.09 eV has been taken off its energy there. For so large a misfit, larger cells changed the heats by up to 0.2 eV in our tests. No moment was put on the solute.", "Its binding energy with a vacancy of Ru at 2.58 Å is 1.21 eV, so they attract. There the Ba moves 0.61 Å towards the empty site, which is 24% of the way. With other neighbours it is 0.61 eV for Al at 2.98 Å. Each is counted from the solute and the vacancy in cells of their own, with every cell corrected for its strain."]}, "run_times": {"this_property": ["Choice of a supercell: 3 s on 16 vCPUs (AMD EPYC).", "r²SCAN single point, 3 runs (2 atoms, 6,912 k-points): 5 to 6 s each on 4 vCPUs (AMD EPYC), summing to 16 s.", "r²SCAN single point, 12 runs: from 19 s (64 atoms, 3×3×3 k-mesh, spin-polarised) to 13 min (63 atoms, 6×6×6 k-mesh, spin-polarised) on 16 vCPUs (AMD EPYC), summing to 21 min.", "r²SCAN relaxation in a fixed cell, 14 runs (3×3×3 k-mesh): from 13 s (64 atoms, 4 steps) to 96 s (63 atoms, spin-polarised, 5 steps) on 16 vCPUs, summing to 6.8 min.", "Together these used 7.3 vCPU-hours.", "Its runs, timed or not, include those on the perfect crystal, but not any shared ones behind its elements' energies and its competing phases."]}}